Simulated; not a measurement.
{"formula": "ZnS", "space_group": "P3m1", "property": "effective masses", "method": {"name": "r²SCAN without spin–orbit coupling or phonons, as the bare bands' conductivity masses, averaged over each edge's carriers at 300 K", "program": "The DFT code and BoltzTraP2 26.3.1", "known_error": "In our tests against HSE06 with spin–orbit coupling, r²SCAN's mean masses were 8% off for the electrons of 12 semiconductors and 13% off for the holes of nine, which were mostly too light."}, "notes": ["A carrier's mass is the harmonic mean over directions.", "The distance to the next band is the least at one k-point, among the states within 0.1 eV of the edge.", "Spin–orbit coupling splits a degenerate valence top, and can make the holes' density-of-states mass lighter.", "The remaining notes are on the crystal's structure and ground state.", "The gap in r²SCAN is typically 20 to 30% too narrow, by our tests."], "values": {"electron_mass_mₑ": 0.21, "electron_masses_by_direction_mₑ": {"in the ab plane": 0.21, "along c": 0.2}, "electron_density_of_states_mass_mₑ": 0.2, "effective_density_of_conduction_states_at_300_K_per_cm3": 2.2e+18, "conduction_bottom_at": "Γ", "distance_to_the_next_conduction_band_eV": 0.22, "hole_mass_mₑ": 1.1, "hole_masses_by_direction_mₑ": {"in the ab plane": 0.97, "along c": 1.6}, "hole_density_of_states_mass_mₑ": 1.9, "effective_density_of_valence_states_at_300_K_per_cm3": 6.8e+19, "valence_top_at": "Γ", "distance_to_the_next_valence_band_eV": 0.0}, "measured": ["Measured on ZnS (phase not stated): electron mass 0.28 m_e (300 K).", "Measured on ZnS (wurtzite, P63mc): electron mass 0.28 m_e (in the basal plane).", "Measured on ZnS (wurtzite, P63mc): electron mass 0.28 m_e (along c).", "Measured on ZnS (hexagonal (C6v)): electron mass 0.28 m_e (single crystal).", "Measured on ZnS (phase not stated): electron mass 0.28 m_e (at Γ).", "Measured on ZnS (phase not stated): hole mass 0.59 m_e.", "Measured on ZnS (wurtzite, P63mc): hole mass 0.49 m_e (in the basal plane, 298 K).", "Measured on ZnS (P63mc): hole mass 1.4 m_e (along c, top).", "Measured on ZnS (phase not stated): hole mass 0.58 m_e.", "Measured on ZnS (α, P63mc): hole mass 0.5 m_e (in the basal plane).", "Measured on ZnS (wurtzite, P63mc): hole mass 1.4 m_e (along c).", "Measured on ZnS (phase not stated): hole mass 0.58 m_e (300 K, zincblende and wurtzite not distinguished).", "Measured on ZnS (hexagonal): hole mass 1.4 m_e (along c, heavy hole)."], "structure": {"cell": {"a": 3.81, "c": 31.133}, "sites": [["Zn", "1a", 0, 0, 0], ["Zn", "1a", 0, 0, 0.2002], ["Zn", "1a", 0, 0, 0.4004], ["Zn", "1a", 0, 0, 0.7002], ["Zn", "1b", "1/3", "2/3", 0.1001], ["Zn", "1b", "1/3", "2/3", 0.5003], ["Zn", "1b", "1/3", "2/3", 0.8001], ["Zn", "1c", "2/3", "1/3", 0.3003], ["Zn", "1c", "2/3", "1/3", 0.6002], ["Zn", "1c", "2/3", "1/3", 0.9001], ["S", "1a", 0, 0, 0.0749], ["S", "1a", 0, 0, 0.2751], ["S", "1a", 0, 0, 0.4753], ["S", "1a", 0, 0, 0.7751], ["S", "1b", "1/3", "2/3", 0.1752], ["S", "1b", "1/3", "2/3", 0.5752], ["S", "1b", "1/3", "2/3", 0.8751], ["S", "1c", "2/3", "1/3", 0.3753], ["S", "1c", "2/3", "1/3", 0.6752], ["S", "1c", "2/3", "1/3", 0.975]], "relaxed_in": "r²SCAN", "starting_structure": "a calculated one from the Materials Project"}, "ground_state": {"method": "r²SCAN", "program": "dft", "energy_above_hull_meV_per_atom": 0, "magnetic_order": "none"}, "notes_on_the_results": {"notes": ["Two bands meet at the valence top."]}, "run_times": {"this_property": ["r²SCAN single point with band energies (20 atoms, 36 k-points, bands at 19 k-points): 15 s on 4 vCPUs (AMD EPYC).", "r²SCAN single point with band energies, 5 runs (20 atoms, 36 k-points): from 16 s (bands at 44 k-points) to 41 s (bands at 320 k-points) on 16 vCPUs (AMD EPYC), summing to 2.3 min.", "BoltzTraP2, band interpolation and Boltzmann transport (20 atoms, 16 bands, 298 irreducible k-points): 10 s on 4 vCPUs (Intel Xeon).", "Together these used 39 vCPU-minutes."]}}